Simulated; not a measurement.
{"formula": "NbSi", "space_group": "P2_13", "property": "plasma frequency and Fermi velocity", "method": {"name": "r²SCAN", "program": "The DFT code and BoltzTraP2 26.3.1", "known_error": "In our tests on 28 metals, its plasma frequencies missed the measured ones by 13% in the median and were mostly too high, most of all in the magnets Fe and FeSn, at 1.7 and 2.6 times the measured."}, "notes": ["BoltzTraP2 interpolated the bands from 238 irreducible k-points. The sums over the Fermi surface are at 300 K, without spin–orbit coupling. The plasma frequency is Drude's, unscreened. All electrons are taken to have one mean free path λ, which isn't calculated. Correlations that make electrons heavier are left out."], "values": {"plasma_frequency_eV": 3.96, "rms_fermi_velocity_1e5_m_per_s": 5.06, "resistivity_times_mean_free_path_1e-16_ohm_m2": 16.6}, "structure": {"cell": {"a": 5.044}, "sites": [["Nb", "4a", 0.1105, 0.1105, 0.1105], ["Si", "4a", 0.4031, 0.4031, 0.4031]], "relaxed_in": "r²SCAN", "starting_structure": "a guess, made by putting other elements into a known structure and scaling its cell"}, "ground_state": {"method": "r²SCAN", "program": "dft", "energy_above_hull_meV_per_atom": 177, "magnetic_order": "none"}, "notes_on_the_results": {"notes": ["On their own k-mesh, these sums have 0.37 states per eV and atom at the Fermi level.", "The remaining notes are on the crystal's structure and ground state.", "Another structure of this formula, one from Alexandria in space group Cmcm, lies 136 meV per atom below the crystal."]}, "run_times": {"this_property": ["r²SCAN single point with band energies, 2 runs (8 atoms, 432 k-points): 14 s (bands at 45 k-points) and 17 s (bands at 90 k-points) on 4 vCPUs (AMD EPYC).", "r²SCAN single point with band energies, 3 runs (8 atoms, 432 k-points): from 15 s to 16 s (both of those: bands at 320 k-points) on 16 vCPUs (AMD EPYC), summing to 46 s.", "BoltzTraP2, band interpolation and Boltzmann transport, 3 runs (8 atoms): from 3 s (3 bands, 45 irreducible k-points) to 4 s (4 bands, 238 irreducible k-points) on 4 vCPUs (Intel Xeon), summing to 10 s.", "Together these used 15 vCPU-minutes."]}}